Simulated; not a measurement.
{"property": "formation energy and charge levels of a defect in a 2D semiconductor or insulator", "host": "monolayer MoSe₂ (2H)", "formula": "MoSe2", "defect": "O on a site of Se beside O on a site of Se in the same plane of atoms", "symbol": "O_Se–O_Se", "series": ["Atoms on a site of Se, beside another of the same in the same plane of atoms, in monolayer MoSe₂, with what is put in changing", "Monolayers with O on the site of an anion beside O on the site of an anion in the same plane of atoms, with the host changing"], "method": "Plane-wave PAW DFT in our DFT code, on a free-standing monolayer that repeats only in its plane, with no symmetry and no vibrations. r²SCAN+rVV10 made 63 rough relaxations in a cell of 48 sites at one k-point, from different sites, remade bonds, random moves and net spins, and from the lowest neutral shapes among 120 relaxations in the learned potential PET-MAD and in another. r²SCAN+rVV10 relaxed the lowest few at each charge in the main cell of 108 sites at Γ, and HSE06, which has no dispersion here, relaxed the lowest few of those, and each charge's shape at the next. r²SCAN+rVV10 also tried HSE06's lowest. rev-vdW-DF2 relaxed only r²SCAN+rVV10's lowest, or failing that HSE06's. Each of these three functionals has its own lattice, which is held. Forces were brought under 0.025 eV/Å. The charges from −2 to +2 were tried. The screened hybrid is a single point on HSE06's structure. It is r²SCAN with a share of exact exchange that follows the sheet's calculated screening, from 6% at short range to 100% at long range. Spin–orbit coupling is only in the values that name it, which are single points with any moment along the normal. Each listed charge's lowest state in the main cell was tested by our DFT code's search for lower electronic states. A charged cell is corrected to a lone defect by our own form of the dielectric-slab correction (after Komsa and others, Phys. Rev. X 4, 031044), with r²SCAN+rVV10's static polarisabilities and the far atoms' potentials.", "lab_check_and_known_error": "This kind missed its lab check for levels, sites and ionisation energies, and passed it for the type of doping. The levels were measured by tunnelling in Mo and W dichalcogenides on substrates, while these sheets are free, and are themselves uncertain by 0.1 to 0.35 eV. With spin–orbit shifts added, HSE06's one-electron levels missed 21 measured depths by 0.30 eV on average (14% of the gap, against a mark of 10%), mostly by being shallower, and ordered 87% of clearly different pairs rightly. Its charge transition levels missed 12 by 0.29 eV (15%), the screened hybrid's by 0.27 (14%), and both ordered only 55% rightly. HSE06 had the measured type of doping in 24 of 26 cases, and the site, shape or spin in 10 of 14, some of them measured on thicker crystals, and two hosts' ionisation energies missed by 3% on average. Before doubtful measurements were set aside those were 25 of 29, 10 of 15 and, for three hosts, 6%. No formation energy was checked against a measurement. In r²SCAN+rVV10, and mostly in Mo and W dichalcogenides, a cell about twice as large moved formation energies and levels by 0.02 eV on average (under 1% of the mean energy or gap), though a shallow carrier's can move by 0.2. In that functional VASP repeated 49 formation energies to 0.02 eV on average (0.7% of their mean size), and 99 levels to under 0.01 eV (0.3% of the gap). In 59 cases from across this kind, a search with three times the starts found an HSE06 state that was over 0.1 eV lower (4% of a typical gap) at 10 of 195 charges, by up to 0.85 eV, though at none in a Mo or W dichalcogenide.", "definitions": "A defect counts as named while its guests stay near their sites and no other atom leaves its own by most of a bond. Other defects of the same atoms, such as swaps, weren't searched in full. Charge transition levels are thermodynamic, between the lowest shapes and spins found at each charge, and include the weakly screened energy of charging a sheet in vacuum. Of the band gaps, only the screened hybrid's and G₀W₀'s have that energy too, so a level just beyond another method's edge (a negative depth) can be inside a free sheet's gap. The screened hybrid's depths can be a few tenths of an eV too large, as its gap is mostly wider than G₀W₀'s and lacks spin–orbit coupling. A substrate or a dielectric would narrow the gap, and make donors and acceptors shallower. A carrier spreads over the cell if its mean weight on the outer half of the atoms is over 60% of that on all. A charge that is only such a carrier isn't counted, and a method that doesn't hold a charge has no value for its levels. A defect that is positive at mid-gap acts as a donor, and one that is negative as an acceptor, while a neutral one may still be a deep trap. There two charges are given where a level lies within 0.1 eV, and a neutral defect's spread carrier counts as given up. The screening length is 2π times the in-plane polarisability. One-electron levels are Kohn–Sham eigenvalues above that method's valence band, aligned by the far atoms with no charge correction. They're among the ten bands on either side of the last filled one, less those that spread over the cell. Without spin or spin–orbit coupling each holds two electrons. HSE06's solid reservoirs have r²SCAN+rVV10's cells, which are scaled to its own minimum unless they hold layers, chains or molecules. In a limit that is rich in one of the host's elements, the monolayer sets the other's, and no further compound is considered. A method in which the monolayer is unstable against its elements has no such limits. Heights count from the bent sheet, and nearest atoms are in Å from the defect's middle, with z along the normal. Moments are Hirshfeld's. A small v is a vacancy.", "notes": ["At the charge +2, HSE06 didn't hold a further hole at the defect.", "At the charge -1, r²SCAN+rVV10 didn't hold a further electron at the defect.", "At the charge -2, r²SCAN+rVV10 didn't hold a further electron at the defect."], "host_values": {"lattice_constants_Å": {"HSE06": [3.281], "r²SCAN+rVV10": [3.304], "rev-vdW-DF2": [3.304]}, "bonds_in_HSE06_Å": {"Mo–Se": [2.51]}, "band_gap_eV": {"HSE06": 1.98, "screened hybrid": 2.44, "r²SCAN+rVV10": 1.57, "rev-vdW-DF2": 1.49, "r²SCAN+rVV10 with spin–orbit coupling": 1.46, "G₀W₀ from r²SCAN, on HSE06's structure": 2.18}, "valence_band_from_the_vacuum_eV": {"HSE06": -5.72, "screened hybrid": -5.99, "r²SCAN+rVV10": -5.58, "rev-vdW-DF2": -5.53, "r²SCAN+rVV10 with spin–orbit coupling": -5.48}, "static_screening_length_in_r²SCAN+rVV10_Å": 49.5, "carriers_trapped_by_the_perfect_sheet": {"about": "In the same cells and methods, the sheet with no defect was searched for a pair of holes or of electrons that traps itself, from joined atoms and broken bonds, and in HSE06 for a single carrier, from a few distortions. A positive depth means that they are lower trapped than in the band, and a negative one that the state is metastable. No barrier to trapping was calculated, and none of this was checked against a measurement.", "states": [{"carriers": "an electron", "structure_in_HSE06": "No bond is made or broken. The largest moment is 0.53 μB, on Mo.", "transition": "(0/-1)", "below_the_conduction_band_eV": {"HSE06": -0.29, "screened hybrid": -0.07}}]}, "formation_energy_eV_per_formula_unit": {"HSE06": -2.31, "r²SCAN+rVV10": -2.05, "rev-vdW-DF2": -1.85}}, "formation_energy_when_neutral_eV": {"from O₂ gas and solid Se (P3_121)": {"HSE06": -2.23, "r²SCAN+rVV10": -3.03, "rev-vdW-DF2": -3.22}, "on the two limits": "They are lower bounds, since a guest's own compounds with the host's elements may form first, which can raise them by several eV.", "Mo-rich, with O from O₂ gas": {"HSE06": -4.54, "r²SCAN+rVV10": -5.07, "rev-vdW-DF2": -5.07}, "Se-rich, with O from O₂ gas": {"HSE06": -2.23, "r²SCAN+rVV10": -3.03, "rev-vdW-DF2": -3.22}}, "energy_to_part_it_into_its_two_neutral_defects_eV": {"HSE06": -0.07, "r²SCAN+rVV10": -0.07, "rev-vdW-DF2": -0.06}, "charge_with_the_Fermi_level_at_mid_gap": {"HSE06": "0", "screened hybrid": "0", "r²SCAN+rVV10": "0", "rev-vdW-DF2": "0"}, "charges_stable_within_the_gap": {"HSE06": [0], "screened hybrid": [0]}, "charge_transition_levels": [{"transition": "(+1/0)", "from_the_vacuum_eV": {"HSE06": -6.02, "screened hybrid": -6.0}, "above_the_valence_band_eV": {"HSE06": -0.3, "screened hybrid": -0.02}, "below_the_conduction_band_eV": {"HSE06": 2.28, "screened hybrid": 2.45}}], "agreement_of_the_methods": "HSE06, r²SCAN+rVV10 and rev-vdW-DF2 agree on the sign of the formation energy from the elements, and span 0.99 eV, or 31% of the largest. HSE06, screened hybrid, r²SCAN+rVV10 and rev-vdW-DF2 agree on its charge at mid-gap. From the vacuum, the 2 functionals' (+1/0) levels span 0.02 eV, or 1% of HSE06's gap.", "states": [{"charge": 1, "method": "HSE06", "net_spin_μB": 1, "structure": "One O lies 0.73 Å inwards and 0.08 Å sideways from a site of Se, with 3 Mo at 2.03 (×2) and 2.06 Å. One O lies 0.72 Å inwards and 0.08 Å sideways from a site of Se, with 3 Mo at 2.02 (×2) and 2.07 Å. The two sites are 3.28 Å apart, in one plane of atoms. The O and the other O are 3.12 Å apart.", "largest_moments_μB": ["Mo 0.25", "Mo 0.20", "Mo 0.13", "Mo 0.10", "O 0.06", "O 0.06", "Se 0.06"], "Bader_charges_e": ["O -1.10", "O -1.10"], "one_electron_levels_in_the_gap_eV": {"HSE06": ["1.71: up, empty, 81% on Mo, 17% on Se", "0.23: down, empty, 61% on Mo, 29% on Se, 10% on O"]}, "charge_correction_eV": 0.69, "nearest_atoms": ["O 0.78 -1.35 0.80", "O -0.78 1.35 0.80", "Mo -0.69 -0.39 -0.22", "Mo 2.35 -0.52 -0.19", "Mo 0.73 2.29 -0.20", "Mo 0.82 -3.18 -0.15", "Mo -2.35 2.30 -0.15", "Se 0.82 -1.42 -1.98", "Se -0.82 1.42 -1.98", "Se 2.30 1.33 1.52", "Se -2.31 -1.34 1.52", "Se 3.98 -1.39 1.55", "Se 0.78 4.14 1.54", "Se -3.97 1.42 1.58", "Se -0.76 -4.15 1.58", "Se -2.40 4.16 1.56", "Se 2.41 -4.17 1.56", "Mo -4.05 -0.46 -0.07", "Mo -2.43 -3.29 -0.06"]}, {"charge": 0, "method": "HSE06", "net_spin_μB": 0, "structure": "One O lies 0.70 Å inwards and 0.09 Å sideways from a site of Se, with 3 Mo at 2.03 and 2.06 (×2) Å. One O lies 0.70 Å inwards and 0.09 Å sideways from a site of Se, with 3 Mo at 2.03 and 2.06 (×2) Å. The two sites are 3.28 Å apart, in one plane of atoms. The O and the other O are 3.10 Å apart.", "Bader_charges_e": ["O -1.10", "O -1.10"], "one_electron_levels_in_the_gap_eV": {"HSE06": [], "r²SCAN+rVV10 with spin–orbit coupling": []}, "nearest_atoms": ["O 0.78 -1.34 0.82", "O -0.78 1.34 0.82", "Mo 2.33 -0.52 -0.19", "Mo 0.72 2.28 -0.19", "Mo 0.80 -3.17 -0.15", "Mo -2.34 2.28 -0.15", "Mo -0.72 -0.42 -0.26", "Se 0.81 -1.42 -1.98", "Se -0.83 1.41 -1.98", "Se -2.28 -1.32 1.52", "Se 2.30 1.33 1.52", "Se 3.97 -1.39 1.55", "Se 0.78 4.13 1.55", "Se -2.40 4.15 1.56", "Se 2.39 -4.15 1.56", "Se -3.97 1.42 1.57", "Se -0.76 -4.15 1.57", "Mo -2.41 -3.27 -0.08", "Mo -4.04 -0.46 -0.08"]}], "run_times": ["r²SCAN+rVV10 single point in our DFT code (48 atoms): 16 s on 4 vCPUs (AMD EPYC).", "r²SCAN+rVV10 rough relaxations of the search, up to eight in turn, in our DFT code, 14 runs (48 atoms): 37 to 1,323 s each on 4 vCPUs (AMD EPYC 9755).", "relaxations with a learned potential, and not DFT (48 atoms): 3 s on one shared H100.", "relaxations with the learned potential PET-MAD, and not DFT (48 atoms): 86 s on 16 vCPUs (Intel Xeon).", "r²SCAN+rVV10 single point in our DFT code, 3 runs (108 atoms): 47 to 83 s each on 16 vCPUs (AMD EPYC, AMD EPYC 9755).", "r²SCAN+rVV10 relaxation in our DFT code, 6 runs (108 atoms): 115 to 405 s each on 16 vCPUs (AMD EPYC 9755, Intel Xeon 6975P-C).", "HSE06 single point in our DFT code (108 atoms): 20 s on one H200.", "HSE06 relaxation in our DFT code, 3 runs (108 atoms): 14 to 30 s each on one H100.", "HSE06 search for a lower electronic state in our DFT code, 2 runs (108 atoms): 69 to 99 s each on one H100.", "screened hybrid single point in our DFT code (108 atoms): 43 s on one H200.", "screened hybrid single point with a search for a lower electronic state in our DFT code, 2 runs (108 atoms): 49 to 172 s each on one H100.", "rev-vdW-DF2 single point in our DFT code (108 atoms): 37 s on 16 vCPUs (AMD EPYC).", "rev-vdW-DF2 relaxation with a search for a lower electronic state in our DFT code, 2 runs (108 atoms): 109 to 410 s each on 16 vCPUs (AMD EPYC 9755, Intel Xeon 6975P-C).", "r²SCAN+rVV10 search for a lower electronic state in our DFT code (108 atoms): 761 s on 16 vCPUs (Intel Xeon 6975P-C).", "r²SCAN+rVV10 spin–orbit single point in our DFT code (108 atoms): 20 s on one H200.", "r²SCAN+rVV10 spin–orbit single point with a search for a lower electronic state in our DFT code (108 atoms): 29 s on one H100."]}